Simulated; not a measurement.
{"formula": "V3O4F2", "space_group": "P2_1", "property": "effective masses", "method": {"name": "r²SCAN+U without spin–orbit coupling or phonons, as the bare bands' conductivity masses, averaged over each edge's carriers at 300 K", "program": "The DFT code and BoltzTraP2 26.3.1"}, "notes": ["A carrier's mass is the harmonic mean over directions.", "The distance to the next band is the least at one k-point, among the states within 0.1 eV of the edge.", "A density-of-states mass is that of one band with both spins which would hold as many carriers.", "The moments are held in their order, which a real crystal may have lost at 300 K. Another order, even of nearly the same energy, can halve or double a heavy mass.", "These masses can depend strongly on the U, and with the same U two codes differed by a quarter in one of our tests. Real carriers in such a crystal may hop as small polarons, which are left out.", "Coordinates of k are in the reciprocal axes of the conventional cell.", "The remaining notes are on the crystal's structure and ground state.", "In our tests on oxides, the gap in r²SCAN with a U missed measured ones by 0.5 eV on average, and was about as often too wide as too narrow.", "r²SCAN+U can choose the wrong magnetic order, or give one to a crystal that really has none."], "caution": "Some of these results are doubtful; see the notes after them.", "structure": {"cell": {"a": 5.512, "b": 4.57, "c": 7.583, "beta": 92.97}, "sites": [["V", "2a", 0.0823, 0, 0.3473], ["V", "2a", 0.2675, 0.539, 0.0054], ["V", "2a", 0.3929, 0.0452, 0.6891], ["O", "2a", 0.1207, 0.8288, 0.5741], ["O", "2a", 0.2113, 0.3213, 0.7734], ["O", "2a", 0.2908, 0.7121, 0.2354], ["O", "2a", 0.444, 0.8323, 0.8943], ["F", "2a", 0.0569, 0.2142, 0.1], ["F", "2a", 0.3914, 0.2278, 0.4417]], "relaxed_in": "r²SCAN+U (U = 1 eV on V)", "starting_structure": "a calculated one from the Materials Project"}, "values": {"electron_mass_mₑ": 11, "electron_masses_by_direction_mₑ": {"along b": 7.2, "at 2° from [10−1]": 12, "at 20° from [101]": 19}, "electron_density_of_states_mass_mₑ": 12, "effective_density_of_conduction_states_at_300_K_per_cm3": 1.1e+21, "conduction_bottom_at": "near k = (0.1, 0, −0.4)", "distance_to_the_next_conduction_band_of_its_spin_eV": 0.0, "distance_to_the_conduction_bottom_of_the_other_spin_eV": 1.24, "hole_mass_mₑ": 8.2, "hole_masses_by_direction_mₑ": {"along b": 6.2, "along [10−1]": 6.3, "at 17° from [101]": 22}, "hole_density_of_states_mass_mₑ": 7.6, "effective_density_of_valence_states_at_300_K_per_cm3": 5.2e+20, "valence_top_at": "near k = (0.3, 0, 0.39)", "distance_to_the_next_valence_band_of_its_spin_eV": 0.14, "distance_to_the_valence_top_of_the_other_spin_eV": 2.18}, "ground_state": {"method": "r²SCAN+U", "program": "dft", "energy_above_hull_meV_per_atom": 9, "magnetic_order": "ferromagnetic"}, "notes_on_the_results": {"notes": ["HSE06 puts the conduction bottom at zone-boundary point k = (0, 0, 0.5), so the electrons' masses may differ from these.", "HSE06 puts the valence top at zone-boundary point k = (0, 0, 0.5), so the holes' masses may differ from these.", "The gap of these bands, 0.42 eV, is well under HSE06's, 1.44, but HSE06 can overstate the gaps of such compounds, so either may be the nearer.", "The real crystal may be a metal, without these band edges.", "The remaining notes are on the crystal's structure and ground state.", "Another structure of this formula, one from the Materials Project in space group Pmn2_1, lies 8 meV per atom below the crystal."], "on_the_method": {"known_error": "We have no test on magnets or on bands as narrow as its electrons' and holes', whose masses depend strongly on the functional and the U, and whose real carriers often hop as small polarons."}}, "run_times": {"this_property": ["r²SCAN+U single point with band energies, 6 runs (18 atoms, 192 k-points, spin-polarised): from 28 s (bands at 2 k-points) to 93 s (bands at 295 k-points) on 16 vCPUs (AMD EPYC), summing to 6.1 min.", "BoltzTraP2, band interpolation and Boltzmann transport (18 atoms, 7 bands, 537 irreducible k-points): 9 s on 4 vCPUs (AMD EPYC).", "Together these used 99 vCPU-minutes."]}}